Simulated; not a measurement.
{"formula": "CsAgHfTe3", "space_group": "P2_1/m", "property": "point defect", "of": {"defect": "interstitial Te"}, "method": {"name": "r²SCAN+rVV10 supercell at one k-point, searched from several starting structures in PBEsol, corrected for its size, and set against HSE06's band edges", "program": "VASP 6.6.1, with our DFT code for the band edges and the permittivity, and pydefect 0.10.1 for the correction"}, "notes": ["The remaining notes are on the crystal's structure and ground state.", "r²SCAN+rVV10 puts Cu's and Ag's filled d levels too high, so such a compound's gap is typically 0.6 to 1.1 eV too narrow, and can close.", "With spin–orbit coupling a gap in r²SCAN+rVV10 is usually too narrow, so it needn't be nearer the real one than the gap without."], "caution": "Some of these results are doubtful; see the notes after them.", "structure": {"cell": {"a": 9.495, "b": 4.231, "c": 10.968, "beta": 113.51}, "sites": [["Cs", "2e", 0.2496, 0.25, 0.2774], ["Ag", "2e", 0.0723, 0.25, 0.6004], ["Hf", "2e", 0.6935, 0.25, 0.1632], ["Te", "2e", 0.1119, 0.25, 0.8663], ["Te", "2e", 0.5338, 0.25, 0.8705], ["Te", "2e", 0.7472, 0.25, 0.4348]], "relaxed_in": "r²SCAN+rVV10", "starting_structure": "a calculated one, made by putting other elements into a structure from the Materials Project or the Crystallography Open Database and relaxing it with the learned potential PET-OMat"}, "values": {"host_band_gap_eV": 0.77, "stable_charges": [0], "further_charges_may_be_stable": true, "transition_levels": [], "formation_energy_with_fermi_level_at_valence_band_top_eV": {"0": 0.98, "-1": 1.88, "-2": 3.42}, "formation_energy_with_fermi_level_in_mid_gap_eV": 0.98, "growth_for_these_energies": {"favours_the_defect": "most", "chemical_potentials_from_elements_at_0_K_eV": {"Te": 0.0}, "in_equilibrium_with": ["elemental Te"]}, "opposite_growth": {"chemical_potentials_from_elements_at_0_K_eV": {"Te": -0.87}, "in_equilibrium_with": ["elemental Ag", "solid HfTe₂ from the Materials Project", "solid Cs₂HfTe₃ from Alexandria"], "adds_to_formation_energy_eV": 0.87}}, "ground_state": {"method": "r²SCAN+rVV10", "program": "our DFT code", "energy_above_hull_meV_per_atom": 0, "magnetic_order": "none"}, "notes_on_the_results": {"notes": ["Charges from 0 to −2 were calculated, in a supercell of 48 atoms whose images lie 11.3 Å apart. There, at one mean-value k-point, away from Γ, VASP relaxed ten defect structures with PBEsol, and then, with r²SCAN+rVV10, the best at each charge that the defect held. A relaxation stops, often at its first step in the second functional, once it is predicted to gain under 4 meV more in the first or 8 meV in the second, and that gain is counted. One that runs out of steps may have up to 50 meV left. The size correction (after Kumagai and Oba) uses a static permittivity of 8 to 24 by axis, from our DFT code's perturbation theory with r²SCAN. That functional gives this crystal a direct gap of only 0.49 eV, so the permittivity is a rough one, from a coarse k-mesh that avoids the points of high symmetry.", "Aligned by the mean electrostatic potential, HSE06's valence-band top lies 0.19 eV below r²SCAN+rVV10's, and its conduction-band bottom 0.15 eV above r²SCAN+rVV10's, whose gap is 0.43 eV with the supercell's settings. These values leave out spin–orbit coupling, which narrows the ground state's gap by 0.13 eV. Unless it is said below, a deep level stays put while those edges move, so its depth changes by that edge's shift.", "The defect is neutral at every Fermi level, with no level in the gap. No negative state was found to be stable in the gap (though the crossing (0/−1) lies only 0.12 eV inside the conduction band).", "At a charge of 0, it has 2 Te at 2.96 to 3.06 Å and 2 Cs at 3.48 Å.", "No run was made at a positive charge, since the search stops where PBEsol shows no level of the defect's own for more holes, so such a state isn't ruled out.", "At a charge of −2, where it isn't stable, the last carriers may be the band's own, which only so small a cell holds near the defect. Only its likeliest places were calculated, so a lower one may have been missed. Only the nearest neighbours are listed, so longer bonds may be left out."], "on_the_method": {"known_error": "This sort of defect wasn't checked systematically, but donors' levels deeper than 0.1 eV were 0.4 eV from measured ones on average, and anion vacancies' 0.6 eV; formation energies were 0.5 eV off for Schottky and Frenkel pairs, nearly all in halides, and a like calculation of neutral oxygen vacancies was 0.8 eV off."}}, "run_times": {"this_property": ["Our DFT code, r²SCAN single point (12 atoms, 24 k-points): 13 s on 4 vCPUs (Intel Xeon).", "Our DFT code, r²SCAN single point (12 atoms, 120 k-points): 12 s on 16 vCPUs (Intel Xeon).", "Our DFT code, r²SCAN single point with band energies (12 atoms, 60 k-points, bands at 118 k-points): 37 s on 16 vCPUs (Intel Xeon).", "Our DFT code, r²SCAN single point with band energies, 2 runs (12 atoms): 26 s (48 k-points, bands at 4 k-points) and 41 s (60 k-points, bands at 21 k-points) on 4 vCPUs (Intel Xeon).", "Our DFT code, HSE06 single point, 2 runs (12 atoms, 48 k-points): 2.1 to 2.3 min each on 32 vCPUs (Intel Xeon).", "Our DFT code, r²SCAN DFPT permittivity and Born charges with their ground state (12 atoms, 30 k-points): 3.0 min on 16 vCPUs (AMD EPYC).", "Our DFT code, r²SCAN DFPT Γ-point phonons with their ground state (12 atoms, 30 k-points): 29 min on 16 vCPUs (Intel Xeon).", "pydefect, finite-size charge corrections, 7 runs: 2 to 4 s each on 4 vCPUs (Intel Xeon), summing to 19 s.", "Its runs, timed or not, include those on the perfect crystal, and any on an element, but not those behind its hull of competing phases."]}}